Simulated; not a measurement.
{"formula": "Ca2AuZnN", "space_group": "P2_1/m", "property": "Mössbauer parameters", "of": {"nucleus": "197Au"}, "method": {"name": "r²SCAN", "program": "dft", "known_error": "Those of linear gold(I) were 11 to 38% too small, and those of square-planar gold(III) up to 1.9 mm/s off, most of all where the measured one is near zero."}, "notes": ["Spin–orbit coupling is left out, which can move the gradients at and beside Au. In our tests it moved some heavy elements' by next to nothing, and Bi's in Bi₂Se₃ by over half.", "The line was fitted to shifts from −1.47 to +2.45 mm/s, so one outside that range may be further off."], "structure": {"cell": {"a": 7.33, "b": 3.638, "c": 7.796, "beta": 112.32}, "sites": [["Ca", "2e", 0.126, 0.25, 0.3722], ["Ca", "2e", 0.1991, 0.25, 0.9927], ["Au", "2e", 0.6713, 0.25, 0.2919], ["Zn", "2e", 0.5632, 0.25, 0.6438], ["N", "2e", 0.8432, 0.25, 0.8145]], "relaxed_in": "r²SCAN", "starting_structure": "a calculated one from the Alexandria database"}, "values": {"sites": {"Au": {"isomer_shift_mm_per_s": null, "quadrupole_splitting_mm_per_s": 3.12, "Vzz_1e21_V_per_m2": 28.9, "asymmetry": 0.3, "Vzz_axis": "at 87° to its shortest bond (to Zn)"}}}, "ground_state": {"method": "r²SCAN", "program": "dft", "energy_above_hull_meV_per_atom": 53, "magnetic_order": "none"}, "notes_on_the_results": {"notes": ["The parameters are for atoms at rest. Velocities are for the γ ray of 77.3 keV. The splitting has the sign of eQVzz, for the ground level's tabulated quadrupole moment Q of +547 mb (Stone, IAEA, INDC(NDS)-0833, 2021).", "At Au the isomer shift comes out as +6.31 mm/s.", "By Löwdin's projections in the DFT code, Au's d orbitals hold 9.75 electrons, and dxy + dx²−y² − (dxz + dyz)/2 − dz² is −0.02, with z along the axis of Vzz. These counts move charge from anions to cations, so they compare only between sites with like neighbours, and to about 0.03 electron. A positive imbalance makes Vzz more positive, but uneven p orbitals, which aren't counted, often outweigh it.", "The isomer shift is against a source in Pt, from the density at the nucleus by a straight line that is fitted to the measured shifts of 12 sites. It misses those by nearly a fifth of their range, so the shift isn't given as a value."]}, "run_times": {"this_property": ["r²SCAN single point with electric field gradients (10 atoms, 1,980 k-points): 93 s on 16 vCPUs (Intel Xeon).", "r²SCAN single point with electric field gradients on a coarser k-mesh as a check (10 atoms, 980 k-points): 1.8 min on 4 vCPUs (Intel Xeon).", "r²SCAN single point (10 atoms, 448 k-points): 16 s on 16 vCPUs (AMD EPYC).", "Together these used 36 vCPU-minutes."]}}